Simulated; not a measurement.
{"formula": "NiGaAm3S7", "space_group": "P6_3", "property": "Bader charges", "method": {"name": "r²SCAN, with Bader's analysis of the density", "program": "our DFT code", "known_error": "In our tests on over 100 crystals, our DFT code's and VASP's mean charges of an element differed by 0.01 e in the median, and by about 0.3 e at most, in perchlorates, where our DFT code's match a calculation with all the electrons."}, "notes": ["Sites are numbered by element in the order of the structure's list, and are given only where an element's atoms differ by 0.05 e or more.", "A Bader charge is not an oxidation state: in a salt it's usually smaller, and in an alloy it also counts how the atoms share the space.", "Our own script averages the atoms' charges, and gives any maximum of the density on a bond between two like atoms of a non-metal or metalloid to those atoms.", "The values leave out spin–orbit coupling.", "The remaining notes are on the crystal's structure and ground state.", "Nearly all the compounds of Am from which the hull is built are copies of like elements' compounds, so a missing competing phase is likelier than usual.", "A partly filled 5f shell has several states in r²SCAN, and a calculation can end in one that is up to 0.1 eV per atom above the lowest, with another gap and another ranking of the magnetic orders. In our tests against measurement, r²SCAN bound trivalent americium too weakly, by about 0.8 eV for each Am atom, and tetravalent by 0.4. So it can make americium divalent where it really isn't.", "The ground state's moments on americium are the spins alone, without the orbital moments that spin–orbit coupling brings. In trivalent americium, the usual kind, the orbital moment cancels the spin, so americium may really have no moment.", "r²SCAN puts the filled 5f levels of americium too high and the empty ones too low, so the real gap may be much wider than r²SCAN's.", "With spin–orbit coupling a gap in r²SCAN is usually too narrow, so it needn't be nearer the real one than the gap without.", "r²SCAN can choose the wrong magnetic order, or give one to a crystal that really has none."], "caution": "The crystal's structure or ground state is in some doubt; see the notes after the results.", "structure": {"cell": {"a": 9.768, "c": 6.229}, "sites": [["Ni", "2a", 0, 0, 0], ["Ga", "2b", "1/3", "2/3", 0.0913], ["Am", "6c", 0.1464, 0.7705, 0.6617], ["S", "2b", "1/3", "2/3", 0.454], ["S", "6c", 0.0911, 0.5194, 0.9415], ["S", "6c", 0.0942, 0.871, 0.26]], "relaxed_in": "r²SCAN", "starting_structure": "a guess, made by putting other elements into another crystal's structure, with its cell estimated from like compounds, by learned potentials and a fit to DFT's volumes"}, "values": {"mean_charges_e": {"Ni": 0.8, "Ga": 1.31, "Am": 1.78, "S": -1.07}, "charges_of_unlike_sites_e": {"S1": -1.08, "S2": -1.09, "S3": -1.04}, "mean_basin_volumes_Å3": {"Ni": 10.4, "Ga": 11.7, "Am": 19.9, "S": 25.1}}, "ground_state": {"method": "r²SCAN", "program": "our DFT code", "energy_above_hull_meV_per_atom": 27, "magnetic_order": "ferrimagnetic"}, "notes_on_the_results": {"notes": ["The remaining notes are on the crystal's structure and ground state.", "In its magnetic order, a distortion shifts atoms by up to 0.02 Å, which is averaged out in the structure that is given."]}, "run_times": {"this_property": ["Our DFT code, r²SCAN single point with Bader charges (24 atoms, 72 k-points, spin-polarised): 2.8 min on 16 vCPUs (Intel Xeon)."]}}